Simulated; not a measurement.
{"formula": "TaRu2Rh", "space_group": "P4/mmm", "property": "relaxed structure and formation energy", "method": {"name": "r²SCAN", "program": "dft", "known_error": "On alloys and other crystals with few anions or none in our tests, it missed measured formation enthalpies by 0.05 eV per atom and volumes by 1.5% on average. Its competing phases and elements may have used any of our builds. Put on one zero, their energies agreed within 0.13 meV per atom in nine of ten, but about one magnetic run in fifty ended in another state."}, "notes": ["A learned potential took the relaxation's first steps, and DFT finished it. No distortion of lower symmetry was looked for, except any that an order of spins or orbitals brings, so the crystal may be unstable against one.", "The values with spin–orbit coupling rest on a further run, with no atom moved. All the others leave it out.", "The hull is built from a list of measured and predicted phases of these elements, in the same method. Most of those were relaxed by a learned potential and then loosely by DFT, which in a few left the potential's cell as it was.", "In our tests the cohesive energies of 22 transition metals missed by 0.4 eV per atom on average, and a compound carries its elements' errors in proportion.", "The states at the Fermi level are averaged over about 0.1 eV.", "The formation energy is relative to bcc Ta, hcp Ru and fcc Rh.", "Our list of phases has no other structure of this formula, so none was compared."], "values": {"formation_energy_eV_per_atom": -0.355, "energy_above_hull_meV_per_atom": 40, "cohesive_energy_eV_per_atom": 6.85, "band_gap_eV": 0.0, "states_at_fermi_level_per_eV_per_atom": 0.93, "unenhanced_sommerfeld_coefficient_mJ_per_K2_per_mol_of_atoms": 2.18, "density_g_per_cm3": 13.94, "volume_Å3_per_atom": 14.47, "magnetic_order": "none", "formation_energy_with_spin_orbit_eV_per_atom": -0.357, "band_gap_with_spin_orbit_eV": 0.0, "states_at_fermi_level_with_spin_orbit_per_eV_per_atom": 0.93, "dimensions_of_bonding": 3, "is_polar": false, "nearest_neighbours_Å": {"Ru–Ru": 2.73, "Ta–Rh": 2.73}, "neighbours": {"Ta": "4 Rh at 2.73 Å and 8 Ru at 2.74 Å [cuboctahedron]", "Ru": "4 Ru at 2.73 Å, 4 Ta at 2.74 Å and 4 Rh at 2.74 Å [cuboctahedron]", "Rh": "4 Ta at 2.73 Å and 8 Ru at 2.74 Å [cuboctahedron]"}, "shortest_distances_of_other_pairs_Å": {"Ta–Ta": 3.86, "Rh–Rh": 3.86}, "lowest_mixture_of_other_formulas": [{"formula": "Ta3Ru5", "space_group": "Pbam", "share_of_atoms": 0.444, "formation_energy_eV_per_atom": -0.401, "structure_is_by_analogy": true}, {"formula": "TaRh3", "space_group": "Pm-3m", "share_of_atoms": 0.333, "formation_energy_eV_per_atom": -0.649, "structure_is_from": "the Materials Project"}, {"formula": "Ru", "share_of_atoms": 0.222}], "energy_above_that_mixture_meV_per_atom": 40}, "structure": {"cell": {"a": 3.855, "c": 3.895}, "sites": [["Ta", "1a", 0, 0, 0], ["Ru", "2e", 0, 0.5, 0.5], ["Rh", "1c", 0.5, 0.5, 0]], "relaxed_in": "r²SCAN", "before_relaxation": {"source": "a calculated one from the Alexandria database", "space_group": "P4/mmm", "cell": {"a": 3.88, "c": 3.944}, "sites": [["Ta", "1a", 0, 0, 0], ["Ru", "2e", 0, 0.5, 0.5], ["Rh", "1c", 0.5, 0.5, 0]]}}, "notes_on_the_results": {"notes": ["No lower state came from starting with parallel or opposed spins."]}, "run_times": {"relaxation_and_ground_state": ["The learned potential PET-MAD, first guess at the structure, which DFT may not use (4 atoms): 13 s on 4 vCPUs (AMD EPYC).", "r²SCAN single point, 17 runs: from 6 s (4 atoms, 150 k-points, spin-polarised) to 18 s (8 atoms, 300 k-points, spin-polarised, light settings) on 4 vCPUs (AMD EPYC), summing to 2.7 min.", "r²SCAN relaxation (4 atoms, 640 k-points, 6 steps): 8 s on 4 vCPUs (AMD EPYC).", "r²SCAN relaxation (4 atoms, 3,456 k-points, 5 steps): 9 s on 16 vCPUs (AMD EPYC).", "r²SCAN single point with band energies (4 atoms, 686 k-points, bands at 333 k-points): 10 s on 4 vCPUs (AMD EPYC).", "r²SCAN single point with density of states (4 atoms, 2,662 k-points): 15 s on 4 vCPUs (AMD EPYC).", "r²SCAN+SOC single point with density of states (4 atoms, 2,662 k-points): 15 s on 16 vCPUs (AMD EPYC).", "Together these used 20 vCPU-minutes."]}}